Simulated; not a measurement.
{"formula": "CaY2F8", "space_group": "Cm", "property": "effective masses", "method": {"name": "r²SCAN without spin–orbit coupling or phonons, as the bare bands' conductivity masses, averaged over each edge's carriers at 300 K", "program": "The DFT code and BoltzTraP2 26.3.1", "known_error": "We have no test on bands as narrow as its holes', whose masses depend strongly on the functional, and whose real carriers often hop as small polarons, while in our tests the electrons' masses of 12 semiconductors were 8% off HSE06's."}, "notes": ["A carrier's mass is the harmonic mean over directions.", "The distance to the next band is the least at one k-point, among the states within 0.1 eV of the edge.", "Coordinates of k are in the reciprocal axes of the conventional cell.", "The remaining notes are on the crystal's structure and ground state.", "The gap of a halide in r²SCAN is typically 25 to 35% too narrow, by our tests."], "structure": {"cell": {"a": 6.845, "b": 10.056, "c": 4.247, "beta": 104.97}, "sites": [["Ca", "2a", 0, 0, 0], ["Y", "4b", 0.0122, 0.3195, 0.3708], ["F", "2a", 0.3835, 0, 0.0709], ["F", "2a", 0.648, 0, 0.6708], ["F", "4b", 0.0028, 0.2348, 0.8625], ["F", "4b", 0.2014, 0.1335, 0.4299], ["F", "4b", 0.3135, 0.3654, 0.2704]], "relaxed_in": "r²SCAN", "starting_structure": "a calculated one from the Alexandria database"}, "values": {"electron_mass_mₑ": 1.1, "electron_masses_by_direction_mₑ": {"at 24° from [101]": 0.98, "at 3° from [10−1]": 1.1, "along b": 1.4}, "electron_density_of_states_mass_mₑ": 1.1, "effective_density_of_conduction_states_at_300_K_per_cm3": 2.8e+19, "conduction_bottom_at": "Γ", "distance_to_the_next_conduction_band_eV": 0.71, "hole_mass_mₑ": 6.7, "hole_masses_by_direction_mₑ": {"at 14° from c": 3.4, "at 14° from the normal to the bc plane": 9.2, "along b": 25}, "hole_density_of_states_mass_mₑ": 10, "effective_density_of_valence_states_at_300_K_per_cm3": 8.2e+20, "valence_top_at": "zone-boundary point k = (0, 1, 0.5)", "distance_to_the_next_valence_band_eV": 0.0}, "ground_state": {"method": "r²SCAN", "program": "dft", "energy_above_hull_meV_per_atom": 51, "magnetic_order": "none"}, "run_times": {"this_property": ["r²SCAN single point with band energies (11 atoms, 80 k-points, bands at 109 k-points): 20 s on 4 vCPUs (AMD EPYC).", "r²SCAN single point with band energies, 4 runs (11 atoms, 80 k-points): from 7 s (bands at 202 k-points) to 18 s (bands at 320 k-points) on 16 vCPUs (AMD EPYC), summing to 45 s.", "BoltzTraP2, band interpolation and Boltzmann transport (11 atoms, 6 bands, 570 irreducible k-points): 8 s on 4 vCPUs (AMD EPYC).", "Together these used 14 vCPU-minutes."]}}